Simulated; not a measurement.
{"formula": "Ni2Ir", "space_group": "Pnma", "property": "magnetic ground state among collinear orders", "method": {"name": "r²SCAN", "program": "dft", "known_error": "On metals of V to Ni other than oxides and halides in our tests, it told rightly whether a magnet has a net moment or is an antiferromagnet in 82 of 96, made strong magnets' net moments 14% too large on average, and gave moments to 13 of 22 that have no magnetic order. Its competing phases and elements may have used any of our builds. Put on one zero, their energies agreed within 0.13 meV per atom in nine of ten, but about one magnetic run in fifty ended in another state."}, "notes": ["The moments are spins alone, and a site's is that within a sphere whose radius is about 0.4 of its atom's shortest bond.", "A label such as Ni1 counts that element's sites, in the structure's order.", "The values with spin–orbit coupling rest on a further run, with no atom moved and the spins started along c. All the others leave it out.", "Moments that are too large can reverse the polarisation's sign, as they do in iron.", "In our tests r²SCAN made most magnetic metals' net moments too large, a few by over half. A weak moment can be several times too large, and even a large one may not be real.", "The magnetic orders were compared without spin–orbit coupling, which is strong on Ir, and can change which is lowest."], "caution": "Some of these results are doubtful; see the notes after them.", "structure": {"cell": {"a": 5.139, "b": 3.63, "c": 7.708}, "sites": [["Ni", "4c", 0.1241, 0.25, 0.249], ["Ni", "4c", 0.1221, 0.25, 0.5842], ["Ir", "4c", 0.1309, 0.25, 0.9155]], "relaxed_in": "r²SCAN", "starting_structure": "a calculated one from the Alexandria database"}, "values": {"magnetic_order": "ferromagnetic", "kind_of_order_is_decided_in_this_method": true, "net_moment_μB_per_formula_unit": 2.39, "magnetisation_T": 0.77, "site_moments_μB": {"Ni1": 0.8, "Ni2": 0.94, "Ir": 0.74}, "spin_polarisation_at_fermi_level_percent": -42, "with_spin_orbit": {"sizes_of_spin_moments_μB": {"Ni": {"from": 0.76, "to": 0.89}, "Ir": 0.66}, "net_spin_moment_μB_per_formula_unit": 2.22}, "without_it_on_the_same_k_points": {"sizes_of_spin_moments_μB": {"Ni": {"from": 0.8, "to": 0.94}, "Ir": 0.73}, "net_spin_moment_μB_per_formula_unit": 2.37}, "list_of_orders": [{"order": "parallel spins", "energy_meV_per_magnetic_atom": 0}, {"order": "spins opposed in all of the Ir–Ni2 pairs at 2.55 Å, none of the Ni2–Ni2 pairs at 2.56 Å and half at 3.63 Å (0.2 to 0.4 μB on Ni and 0.2 μB on Ir)", "energy_meV_per_magnetic_atom": 38}, {"order": "spins opposed in half of the Ni2–Ni2 pairs at 2.56 Å and all at 3.63 Å (0.4 μB on Ni and no moment on Ir)", "energy_meV_per_magnetic_atom": 38}]}, "ground_state": {"method": "r²SCAN", "program": "dft", "energy_above_hull_meV_per_atom": 48}, "notes_on_the_results": {"notes": ["By their coarse meshes of k-points, the list's energies can be several meV off.", "The polarisation is averaged over about 0.1 eV, and is negative since it favours the minority spin.", "This is the lowest state found from 33 collinear starts. The list's distances and energies, per Ni or Ir atom, are from rougher runs with fewer k-points, on the structure relaxed from parallel spins. With the two compared states relaxed and with the full k-points, the best other state (spins opposed in half of the Ni2–Ni2 pairs at 2.56 Å and all at 3.63 Å) lies 33 meV per Ni or Ir atom higher. The list leaves out further states, from +39 up."]}}